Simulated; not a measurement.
{"formula": "HgInSeBr", "space_group": "P3m1", "property": "spin–orbit splittings at the band edges", "method": {"name": "r²SCAN with spin–orbit coupling", "program": "dft", "known_error": "In our tests on 11 semiconductors with no atom heavier than tellurium, r²SCAN's split-off energies were typically 5% under the measured ones (in Carrier and Wei, arXiv:cond-mat/0403409), while its gaps are usually too narrow, and its spin splittings have had only one test against measurement (Sakano et al., arXiv:1205.3005)."}, "notes": ["The bands, and so the gap, were made self-consistent with spin–orbit coupling, with no atom moved.", "Coordinates of k are in the reciprocal axes of the conventional cell.", "The remaining notes are on the crystal's structure and ground state.", "The gap in r²SCAN+rVV10 is typically 20 to 30% too narrow, by our tests."], "values": {"r²SCAN_gap_without_the_coupling_eV": 1.38, "r²SCAN_gap_with_the_coupling_eV": 1.33, "valence_top_at": "near k = (0.03, 0.03, 0.5)", "conduction_bottom_at": "A", "valence_spin_splitting_meV": 45, "conduction_spin_splitting_meV": 7, "conduction_spin_splitting_coefficient_α_eV_Å": 0.34}, "structure": {"cell": {"a": 4.011, "c": 8.602}, "sites": [["Hg", "1a", 0, 0, 0], ["In", "1a", 0, 0, 0.3082], ["Se", "1b", "1/3", "2/3", 0.4532], ["Br", "1c", "2/3", "1/3", 0.8078]], "relaxed_in": "r²SCAN+rVV10", "starting_structure": "a calculated one from the Alexandria database"}, "ground_state": {"method": "r²SCAN+rVV10", "program": "dft", "energy_above_hull_meV_per_atom": 61, "magnetic_order": "none"}, "notes_on_the_results": {"notes": ["Without the coupling, neither edge is a threefold level that lies clear of the other bands, so no split-off energy is given.", "Spins at the valence edge: the band's two branches lie 45 meV apart. The edge lies 0.087 Å⁻¹ from A, where time reversal makes them meet, and 25 meV higher than the band there. The mean of the two branches is higher at the edge too, and without the coupling the edge already lies 0.11 Å⁻¹ from A. So it has been moved by something besides the splitting, and no linear coefficient describes it. Close to A the band's branches part by 2αk, with α of 0.36 eV Å across [0 0 1] and next to nothing along it, which doesn't count as the edge's.", "Spins at the conduction edge: the band's two branches lie 7.3 meV apart. The edge lies 0.011 Å⁻¹ from A, where time reversal makes them meet, and 1.2 meV lower than the band there. Near A they part by 2αk, with a linear coefficient α of 0.34 eV Å across [0 0 1] and next to nothing along it. The spins circle round the point at right angles to k, in Rashba's pattern. Their component along any one axis makes up at most 50% of their squared length, with each direction of k weighted by its splitting squared. Rashba's pattern makes up 100% of the spins' squared length, with the same weights."]}, "run_times": {"this_property": ["r²SCAN single point, 2 runs (4 atoms): 5 s (72 k-points) and 10 s (405 k-points) on 4 vCPUs (Intel Xeon).", "r²SCAN single point with band energies, 4 runs (4 atoms, 72 k-points): from 6 s (bands at 21 k-points) to 11 s (bands at 82 k-points) on 4 vCPUs (Intel Xeon), summing to 31 s.", "r²SCAN+SOC single point with band energies (4 atoms, 72 k-points, with a search for the band edges over many further k-points): 6 s on 16 vCPUs (AMD EPYC).", "Together these used 4.7 vCPU-minutes."]}}